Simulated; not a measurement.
{"formula": "LaV2Al20", "space_group": "Fd-3m", "property": "relaxed structure and ground state", "method": {"name": "optB86b-vdW", "program": "VASP 6.6.1", "in_general": "The crystal is relaxed with density functional theory in VASP, a plane-wave PAW code, using optB86b-vdW, a nonlocal van der Waals functional, with spin. DFT starts from a learned potential's guess (PET-MAD or PET-OMat) where that lies near the starting structure, and from the starting structure too where the guess goes far. A few collinear magnetic orders are tried wherever a moment survives, and the relaxation keeps the starting symmetry unless such an order lowers it. All this is at 0 K, for perfectly ordered crystals, without zero-point energy, spin–orbit coupling or a Hubbard U. VASP gives the energies, forces and stresses, and our own optimiser moves the atoms and the cell, with the stress corrected for the finite cutoff."}, "structure": {"origin_choice": 2, "cell": {"a": 14.557}, "sites": [["La", "8a", 0.125, 0.125, 0.125], ["V", "16d", 0.5, 0.5, 0.5], ["Al", "16c", 0, 0, 0], ["Al", "48f", 0.487, 0.125, 0.125], ["Al", "96g", 0.0586, 0.0586, 0.3262]], "relaxed_in": "optB86b-vdW", "starting_structure": "a measured one from the Crystallography Open Database", "before_relaxation": {"space_group": "Fd-3m", "origin_choice": 2, "cell": {"a": 14.623}, "sites": [["La", "8a", 0.125, 0.125, 0.125], ["V", "16d", 0.5, 0.5, 0.5], ["Al", "16c", 0, 0, 0], ["Al", "48f", 0.4871, 0.125, 0.125], ["Al", "96g", 0.0586, 0.0586, 0.3264]]}}, "values": {"volume_Å3_per_atom": 16.77, "density_g_per_cm3": 3.36, "formation_energy_eV_per_atom": -0.222, "band_gap_eV": 0.0, "magnetic_order": "none"}, "measured": ["Measured at 293 K: a = 14.623 Å (Kangas et al., Journal of Solid State Chemistry, 2012; COD 1562867). The relaxed volume is 1.4% smaller. In the measured cell, the relaxed fractional coordinates put every atom within 0.01 Å of its measured place."], "notes_on_the_results": {"notes": ["Relaxed LaV₂Al₂₀: space group Fd-3m, 46 atoms in the primitive cell, 16.77 Å³ per atom, 3.36 g/cm³", "Neighbours: La has 16 Al (4 at 3.15 and 12 at 3.23 Å). V has 12 Al (6 at 2.58 and 6 at 2.80 Å) [icosahedron]. Al1 has 12 Al at 3.12 Å and 2 La at 3.15 Å. Al2 has 2 V at 2.58 Å and 10 Al (2 at 2.71 and 8 at 2.84 Å). Al3 has 10 Al at 2.71 to 3.12 Å, 1 V at 2.80 Å and 1 La at 3.23 Å.", "Formation energy: −0.222 eV per atom, from double hcp La (space group P6_3/mmc), bcc V (space group Im-3m) and fcc Al (space group Fm-3m).", "Magnetism: no moments survive from a start with parallel spins.", "Band gap (optB86b-vdW): none, so it is a metal. The density of states at the Fermi level, averaged over about 0.1 eV, is 0.33 per eV per atom."]}, "run_times": {"this_calculation": ["The learned potential PET-OMat, first guess at the structure, which DFT may not use (46 atoms): 14 s on 4 vCPUs (AMD EPYC).", "VASP, optB86b-vdW single point, 2 runs (46 atoms): 2.2 min (2×2×2 k-mesh, spin-polarised, light settings) and 5.0 min (4×4×4 k-mesh) on 32 vCPUs (AMD EPYC).", "The learned potential PET-OMat, finite-difference Hessian to precondition DFT's relaxation, 2 runs (46 atoms): 9 to 11 s each on 4 vCPUs (AMD EPYC).", "VASP, optB86b-vdW relaxation, 2 runs (46 atoms): 5.1 min (3×3×3 k-mesh, 3 steps) and 14 min (4×4×4 k-mesh, 7 steps) on 32 vCPUs.", "VASP, optB86b-vdW single point with band energies (46 atoms, 4×4×4 k-mesh, bands at 22 k-points): 6.8 min on 32 vCPUs (Intel Xeon).", "Together these used 17 vCPU-hours."]}}